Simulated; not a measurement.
{"material": "amorphous Ti₅₆Hf₄₄ oxide", "family": "amorphous high-κ oxides", "design": {"base": "Ti", "second": "Hf", "second_percent": 44, "third": null, "third_percent": 0, "fourth": null, "fourth_percent": 0, "nitrogen": 0}, "nominal_atomic_percent": {"Hf": 14.67, "O": 66.67, "Ti": 18.67}, "method": "One cell of this glass, which learned potentials quenched from the melt and DFT then relaxed. One cell's values scatter about the glass's. Springs kept the hot anions from pairing. So fast a quench leaves more disorder than a real glass has, and the composition may really crystallise or unmix. VASP then calculated the cells in r²SCAN+rVV10 at one k-point, without spin. A cell counts as relaxed if no force is over 0.15 eV/Å. A learned potential proposes how the ions follow a strain or a field, and directions in which it slides are pinned. That can leave one cell's modulus a fifth too high. The moduli are Voigt's averages, an upper bound. Neighbours are counted within 1.32 times the cation's usual distance to its three nearest anions, and their means are over the cations. The mean bond length averages each kind of bond's median. The formation energy is from the elements' crystals and molecules, whose runs had their own cutoff and k-meshes, with no correction. The electrons' responses are plain r²SCAN's. The spectrum is of independent electrons on a finer mesh, with the empty bands raised by HSE06's shift. Tauc's line is fitted where α is 30,000 to 200,000 per cm, and no gap is given where it ends well below the cells' lowest transitions. The index is at 633 nm, from ε∞ in a finite field, with that spectrum's dispersion.", "check_against_measurements": {"summary": "Against measurements on dense films and bulk glasses of oxides and oxynitrides, this method's mean error, and its root-mean-square error in a change, were: density 1% low and 5% (45 cases); Young's modulus 18% low and 21% (29 cases); index 1% high and 3% (34 cases); dielectric constant κ 3% low and 37% (76 cases); Tauc gap 13% low and 23% (31 cases, and 1 with no value). Over amorphous materials of all sorts, they were 1% high and 2% for 50 bond lengths, and 1% high and 13% for 53 coordination numbers. No formation energy or thermal conductivity was compared.", "properties": {"density": {"bar": "met", "least_change_taken_as_resolved": "12%"}, "Young's modulus": {"bar": "missed, with an error in a change of 21% (23% among films), against a bar of 11% and 64% for predicting no change", "least_change_taken_as_resolved": "26%"}, "refractive index": {"bar": "missed, with an error in a change of 4.1% among films, against a bar of 3.5% and 19% for predicting no change", "least_change_taken_as_resolved": "7%"}, "dielectric constant κ": {"bar": "missed, with an error in a change of 37% (45% among films), against a bar of 15% and 90% for predicting no change", "least_change_taken_as_resolved": "57%"}, "Tauc gap": {"bar": "missed, with an error in a change of 23%, against a bar of 9% and 39% for predicting no change", "least_change_taken_as_resolved": "26%"}, "mean bond length": {"bar": "missed, with an error in a change of 2.7% among films, against a bar of 2% and 22% for predicting no change", "least_change_taken_as_resolved": "4%"}, "mean coordination number": {"bar": "missed, with an error in a change of 13% (15% among films), against a bar of 10% and 69% for predicting no change", "least_change_taken_as_resolved": "17%"}}}, "atoms_in_the_cell": {"Hf": 15, "O": 68, "Ti": 19}, "density_g_per_cm3": 6.844, "youngs_modulus_gpa": 148.242, "mean_coordination": 6.176, "mean_bond_length_angstrom": 2.032, "formation_energy_ev_per_atom": -3.497, "static_dielectric_constant": 27.494, "refractive_index": 2.337, "tauc_gap_ev": 4.047, "bulk_modulus_gpa": 126.233, "shear_modulus_gpa": 56.829, "electronic_dielectric_constant": 5.196, "hse06_gap_between_levels_at_gamma_ev": 4.041, "failures": [], "structure_from_the_learned_potential": {"cubic_cell_side_angstrom": 10.441, "positions_angstrom": {"Hf": [[1.514, 8.762, 4.377], [5.998, 4.072, 3.243], [9.943, 9.331, 7.108], [2.532, 9.753, 9.521], [4.4, 6.517, 4.436], [8.499, 1.284, 10.224], [2.6, 6.416, 1.517], [7.342, 7.004, 1.403], [6.918, 9.017, 8.83], [7.923, 5.943, 8.408], [1.869, 3.501, 3.216], [5.334, 1.442, 0.584], [4.807, 8.98, 1.633], [1.146, 0.394, 1.839], [10.151, 8.123, 10.026]], "O": [[1.144, 9.195, 0.577], [6.878, 0.157, 0.18], [1.053, 10.178, 5.802], [7.912, 3.958, 3.722], [8.084, 6.167, 6.225], [3.801, 7.621, 2.745], [5.897, 5.972, 2.669], [2.569, 10.029, 3.104], [8.906, 5.653, 1.534], [6.187, 7.05, 8.271], [1.749, 4.139, 8.894], [9.808, 7.069, 8.093], [5.116, 2.373, 7.106], [8.272, 9.362, 4.461], [3.128, 5.149, 3.376], [5.828, 7.853, 5.155], [6.944, 4.285, 7.477], [4.646, 4.934, 8.58], [6.923, 0.506, 8.057], [3.967, 2.681, 10.017], [9.906, 5.342, 4.796], [5.809, 8.023, 0.105], [0.365, 1.953, 2.885], [0.983, 9.002, 8.46], [3.751, 0.426, 5.478], [6.519, 2.597, 9.67], [8.852, 2.255, 8.45], [9.153, 8.201, 1.502], [0.909, 2.228, 7.255], [8.145, 7.489, 9.856], [3.235, 3.707, 6.755], [9.244, 0.608, 6.286], [6.746, 8.758, 2.309], [9.733, 2.863, 4.984], [3.059, 6.972, 8.512], [8.238, 6.962, 3.637], [7.44, 2.459, 5.88], [0.149, 2.88, 10.324], [0.045, 4.345, 2.637], [9.335, 4.836, 9.524], [3.345, 7.979, 0.275], [2.795, 2.013, 2.206], [4.048, 5.904, 6.345], [0.034, 9.672, 3.232], [6.115, 10.403, 5.473], [9.58, 4.477, 7.123], [3.297, 8.186, 5.266], [5.082, 0.482, 2.47], [9.502, 0.354, 1.25], [2.982, 0.73, 8.061], [4.168, 5.595, 0.435], [1.798, 1.054, 10.389], [1.502, 5.842, 6.474], [0.785, 6.42, 0.373], [4.725, 2.667, 4.053], [4.203, 10.316, 0.147], [5.791, 4.925, 5.077], [5.494, 3.305, 1.477], [7.939, 8.65, 6.987], [1.074, 7.065, 3.115], [6.768, 5.401, 10.283], [8.393, 2.75, 1.26], [8.039, 1.128, 3.387], [1.96, 4.283, 1.158], [10.311, 7.935, 5.586], [9.046, 9.792, 9.119], [2.125, 2.215, 4.851], [4.933, 9.175, 7.826]], "Ti": [[9.074, 2.651, 2.898], [8.362, 4.107, 5.642], [5.094, 4.341, 6.731], [10.239, 6.255, 6.423], [7.645, 7.766, 5.255], [10.304, 4.752, 0.628], [3.831, 1.178, 3.679], [5.424, 4.237, 10.225], [4.733, 9.296, 6.068], [10.303, 3.358, 8.462], [2.207, 2.932, 10.302], [6.866, 2.212, 7.762], [0.43, 1.581, 5.671], [2.724, 5.36, 7.685], [4.619, 6.851, 9.437], [9.852, 6.164, 3.182], [8.702, 9.63, 2.584], [7.705, 0.634, 5.166], [3.274, 1.812, 6.731]]}}, "structure_relaxed_by_dft": {"cubic_cell_side_angstrom": 10.429, "positions_angstrom": {"Hf": [[1.509, 8.756, 4.375], [5.97, 4.077, 3.237], [9.942, 9.311, 7.107], [2.544, 9.727, 9.512], [4.392, 6.515, 4.431], [8.504, 1.265, 10.194], [2.601, 6.416, 1.515], [7.326, 6.991, 1.392], [6.91, 9.017, 8.833], [7.916, 5.942, 8.395], [1.856, 3.498, 3.212], [5.331, 1.44, 0.583], [4.804, 8.982, 1.648], [1.146, 0.38, 1.839], [10.149, 8.115, 10.013]], "O": [[1.155, 9.174, 0.584], [6.869, 0.147, 0.17], [1.058, 10.161, 5.805], [7.888, 3.953, 3.705], [8.074, 6.165, 6.219], [3.801, 7.609, 2.746], [5.897, 5.977, 2.663], [2.585, 10.009, 3.098], [8.895, 5.654, 1.517], [6.171, 7.039, 8.265], [1.745, 4.135, 8.895], [9.797, 7.081, 8.071], [5.106, 2.376, 7.088], [8.266, 9.349, 4.464], [3.154, 5.123, 3.375], [5.816, 7.84, 5.158], [6.942, 4.289, 7.452], [4.636, 4.929, 8.572], [6.927, 0.511, 8.05], [3.961, 2.687, 10.011], [9.884, 5.329, 4.782], [5.802, 8.008, 0.12], [0.366, 1.948, 2.877], [0.992, 8.991, 8.455], [3.74, 0.42, 5.482], [6.497, 2.594, 9.647], [8.835, 2.27, 8.442], [9.152, 8.18, 1.501], [0.899, 2.224, 7.248], [8.136, 7.495, 9.836], [3.214, 3.708, 6.733], [9.233, 0.605, 6.283], [6.753, 8.763, 2.302], [9.725, 2.858, 4.975], [3.053, 6.965, 8.502], [8.224, 6.96, 3.628], [7.438, 2.457, 5.874], [0.136, 2.875, 10.308], [0.027, 4.332, 2.621], [9.335, 4.842, 9.498], [3.345, 7.968, 0.273], [2.793, 2.011, 2.204], [4.043, 5.894, 6.343], [0.041, 9.652, 3.236], [6.101, 10.379, 5.469], [9.565, 4.473, 7.105], [3.292, 8.173, 5.266], [5.09, 0.489, 2.47], [9.492, 0.34, 1.247], [2.984, 0.729, 8.063], [4.171, 5.593, 0.447], [1.797, 1.047, 10.381], [1.502, 5.84, 6.465], [0.79, 6.416, 0.363], [4.72, 2.664, 4.059], [4.194, 10.308, 0.164], [5.792, 4.922, 5.076], [5.495, 3.302, 1.47], [7.924, 8.646, 6.988], [1.085, 7.04, 3.112], [6.759, 5.403, 10.262], [8.36, 2.727, 1.246], [8.041, 1.123, 3.396], [1.948, 4.285, 1.164], [10.308, 7.924, 5.573], [9.05, 9.787, 9.106], [2.119, 2.205, 4.839], [4.922, 9.168, 7.845]], "Ti": [[9.061, 2.649, 2.879], [8.327, 4.121, 5.63], [5.074, 4.342, 6.718], [10.229, 6.244, 6.406], [7.633, 7.764, 5.256], [10.302, 4.75, 0.617], [3.827, 1.173, 3.678], [5.415, 4.23, 10.215], [4.718, 9.282, 6.076], [10.295, 3.359, 8.442], [2.199, 2.912, 10.301], [6.854, 2.219, 7.752], [0.423, 1.579, 5.656], [2.714, 5.353, 7.683], [4.622, 6.847, 9.425], [9.834, 6.159, 3.167], [8.686, 9.604, 2.583], [7.698, 0.632, 5.169], [3.265, 1.811, 6.727]]}}, "run_times": ["melt and quench on the learned potential PET-MAD-S 1.6 (with VASP's single points, to correct its pressure), 6 runs (102 atoms): 3,447 to 7,323 s each on 4 vCPUs (AMD EPYC, Intel Xeon).", "r²SCAN+rVV10 relaxation in VASP, 6 runs (102 atoms): 439 to 12,336 s each on 16 vCPUs (AMD EPYC).", "r²SCAN response to a field in VASP, 4 runs (102 atoms): 1,442 to 2,454 s each on 16 vCPUs (AMD EPYC).", "r²SCAN+rVV10 force constants in VASP, 4 runs (102 atoms): 673 to 1,512 s each on 16 vCPUs (AMD EPYC, Intel Xeon).", "r²SCAN+rVV10 elastic constants in VASP, 5 runs (102 atoms): 1,210 to 1,732 s each on 16 vCPUs (AMD EPYC, Intel Xeon).", "HSE06 levels in VASP, 4 runs (102 atoms): 211 to 341 s each on 16 vCPUs (AMD EPYC, Intel Xeon).", "r²SCAN optical spectrum in VASP, 4 runs (102 atoms): 690 to 1,049 s each on 16 vCPUs (AMD EPYC)."]}